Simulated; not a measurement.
{"formula": "GdRu2Al10", "space_group": "Cmcm", "property": "orbital make-up of the electronic states", "method": {"name": "r²SCAN, with Löwdin's projections of the states", "program": "our DFT code", "known_error": "In our tests on 61 crystals, our DFT code and VASP agreed within 0.05 eV on a centre and 1 point on a share nine times in ten, but another choice of orbitals often changes a share by 10 to 60% of itself, and typically moves a centre by 0.1 eV, or by 0.3 for an early metal's d and 0.7 for a metal's p."}, "notes": ["Our DFT code projects the states on free atoms' orbitals, made orthogonal by Löwdin's method, and our own script averages over energy, so counts and shares are approximate.", "A shell's centre is the mean energy of the middle 80% of its filled states, over all its element's atoms, and its marks are the means around their 10% and 90% points. Its count includes its share of the bonds, so a formally empty shell has one too.", "r²SCAN puts Gd's filled 4f states about 3 eV too high, and its empty ones too low.", "Energies are from the Fermi level, and states are counted down to −12 eV, or −17 for Gd 5d and Al 3p. A shell may have gaps between its marks, so its centre is a mean and needn't be a level. Weight in a distant band can pull a mark far out, and the centre too.", "Densities of states are of both spins, and are converged to about 5%, except beside narrow peaks and in dips. Those at the Fermi level are averaged over about 0.1 eV, so beside a steep edge they take in its tail.", "The rest of the states lies in shells that aren't named, such as most elements' outer s, or in no orbital, as between the atoms. Most metals' empty p shells aren't projected on, so their neighbours' counts and shares take in part of that weight.", "The d shell of Gd is wide enough to take in part of the neighbours' states, so its weight in the filled states and at the Fermi level can be too high.", "These states are calculated without spin–orbit coupling, which would split Gd 4f.", "The remaining notes are on the crystal's structure and ground state.", "r²SCAN can choose the wrong magnetic order in a metal."], "values": {"filled_shells": {"Gd 5d": {"electrons_per_atom": 2.4, "centre_eV": -2.59, "lower_mark_eV": -6.4, "upper_mark_eV": -0.5}, "Gd 4f": {"electrons_per_atom": 7.0, "centre_eV": -5.25, "lower_mark_eV": -5.3, "upper_mark_eV": -5.2}, "Ru 4d": {"electrons_per_atom": 7.7, "centre_eV": -2.71, "lower_mark_eV": -5.1, "upper_mark_eV": -1.0}, "Al 3p": {"electrons_per_atom": 2.1, "centre_eV": -3.94, "lower_mark_eV": -8.1, "upper_mark_eV": -0.9}}, "states_at_the_fermi_level_per_eV_per_atom": 0.23, "mean_states_per_eV_per_atom_in_ranges_from_the_fermi_level": {"−1.5 to 0 eV": 0.44, "−0.3 to 0 eV": 0.34, "0 to 0.3 eV": 0.2, "0 to 1.5 eV": 0.3}, "shares_at_the_fermi_level_percent": {"Al 3p": 50, "Ru 4d": 18, "Gd 5d": 12, "Gd 4f": 1, "the rest": 19}, "states_at_the_fermi_level_per_eV_per_atom_of_its_element": {"Gd 5d": 0.38, "Gd 4f": 0.035, "Ru 4d": 0.27, "Al 3p": 0.15}}, "structure": {"cell": {"a": 9.032, "b": 10.213, "c": 9.096}, "sites": [["Gd", "4c", 0, 0.1258, 0.25], ["Ru", "8d", 0.25, 0.25, 0], ["Al", "8e", 0.2263, 0, 0], ["Al", "8f", 0, 0.1587, 0.6004], ["Al", "8f", 0, 0.377, 0.0503], ["Al", "8g", 0.1497, 0.6304, 0.25], ["Al", "8g", 0.2258, 0.3646, 0.25]], "relaxed_in": "r²SCAN", "starting_structure": "a calculated one from the Materials Project"}, "ground_state": {"method": "r²SCAN", "program": "our DFT code", "energy_above_hull_meV_per_atom": 0, "magnetic_order": "antiferromagnetic"}, "notes_on_the_results": {"notes": ["Within 1.5 eV of the Fermi level the density of states, per eV and atom and averaged over about 0.1 eV, is highest (0.63) at −1.25 eV. Within 1.5 eV of the Fermi level it is lowest (0.18) at +0.40 eV."]}, "run_times": {"this_property": ["Our DFT code, r²SCAN single point with density of states, with its SCF unconverged (52 atoms, 4×4×4 k-mesh, 448-point k-mesh for the density of states, spin-polarised): 14 min on 16 vCPUs (AMD EPYC).", "Our DFT code, r²SCAN single point with density of states (52 atoms, 4×4×4 k-mesh, 448-point k-mesh for the density of states, spin-polarised): 63 min on 32 vCPUs (AMD EPYC).", "Our DFT code, r²SCAN single point with density of states (52 atoms, 6×6×6 k-mesh, 448-point k-mesh for the density of states, spin-polarised): 20 min on 16 vCPUs (AMD EPYC).", "Together these used 43 vCPU-hours."]}}